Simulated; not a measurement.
{"property": "binding of a point defect to a dislocation", "host": "AlP", "host_structure": "zinc-blende", "dislocation": "30° Shockley partial", "burgers_vector": "1/6⟨112⟩, 2.24 Å long", "line": "⟨110⟩", "glide_plane": "{111}", "core": "P core", "form": "glide set, with its core atoms paired along the line", "defect": "N in place of P", "series": ["Substitutes for P, and its vacancy, at the 30° Shockley partial (P core) in AlP, by defect", "N in place of P at the dislocations of AlP, by dislocation"], "definition": "The defect's energy in the perfect crystal less that at its best place found at the core, each over the same cell without it, so that a positive value means attraction. The defect is defined by the atoms added and removed, and may take any shape. The main value has the Fermi level at the middle of each method's own gap, and on each side the charge that HSE06 makes stable there, among those found. The cores' own bands keep their filling.", "cell": "A periodic cell of 576 atoms, 15.5 Å long along the line, has two straight dislocations of opposite sign, joined by a ribbon of intrinsic stacking fault. Each lies 19 Å from the nearest other, and the cell was strained to cancel its mean stress, except along the line. The two cores are chemically unlike, and can carry opposite charges, which shifts each one's electrostatic potential. One dislocation takes the defect.", "method": "Plane-wave PAW DFT in our DFT code, at 0 K, with no vibrations or spin–orbit coupling. Every run has a cutoff of 330 eV (the middle of its fade, and below the program's default for many elements) and Gaussian smearing of 0.01 eV. r²SCAN relaxed the structures, at its own lattice. The values in HSE06 and a dielectric-dependent r²SCAN hybrid (13.6% exact exchange, which is 1/ε∞ in r²SCAN) are single points on those. Each supercell's energy follows our DFT code's search for lower electronic states, magnetic ones included. The reference is a perfect supercell of 576 atoms with the same length along the line. Forces are under 0.02 eV/Å, at the k-point (¼, ¼, ¼). Charged cells have Kumagai and Oba's correction, with r²SCAN's static permittivity (a mean of 9.5), and the two cells are aligned by the potential at the atoms farthest from the cores. A charge counts only where our own test finds its carriers bound to the defect, and not spread through the cell or along a core. A carrier that only a hybrid's own relaxation would trap is missed.", "search": "At the core the learned potential PET-MAD made 62 relaxations, from unlike sites and from random leaps. At each charge of the main search another learned potential relaxed 42 starts. DFT relaxed 23 structures: the lowest of those and some sites picked for their strain or bonding, and at other charges its own lowest and some with a bond opened. The perfect crystal was searched likewise, with 3 in DFT.", "known_errors": "This kind of calculation missed its small check against measurements. In Si, r²SCAN binds neutral O 44% and neutral B 90% more strongly than measured, and neutral Au 53% more weakly, though measurements average over sites. A weaker check of sites, mostly against images of nitride alloys, passed with 9 of 10: in eight cases in GaN, AlN and diamond (four from one experiment) r²SCAN puts the solute on the observed side of the core, as its size alone would, and in GaN it picks the dislocation that gathers more Al, but not the one that gathers more Mg. Binding energies in other hosts, and the charge levels, are unchecked. In 15 repeats, a cell with 1.8 times the atoms changed r²SCAN's binding by 0.025 eV (3%) on average, and by up to 0.08 eV (20%) for a charged dopant in GaAs. In 5, a longer line changed it by 0.016 eV (1%) on average. In 29 random cases, two searches from different seeds, one twice as wide and neither with exchanges of atoms, gave main values within 0.05 eV in 25. For a vacancy and an interstitial in SiC they differed by 0.6 and 0.7 eV (19 and 66%). In 6 cases the energy at some charge differed by over 0.1 eV, so the other charges and the levels are less sure. On 67 bindings in 14 semiconductors, r²SCAN in VASP differed by 0.024 eV (2%) on average, and at most by 0.18 eV (43%), for Cu in InP. That leaves out five in which VASP ended in another spin state, and those in which it gave no value. In 58 tests of r²SCAN, PBEsol and RPBE on small cells, these settings gave forces within 0.5% of those at 600 eV with the default cores.", "doubts": ["Some of these results are doubtful; see the notes after them."], "charge": {"at_the_core": 0, "in_the_perfect_crystal": 0}, "binding_energy_eV": {"r²SCAN": 0.67, "HSE06": 0.68, "dielectric-dependent r²SCAN hybrid": 0.7}, "agreement": "All find attraction. They span 0.03 eV, or 4% of their mean size.", "second_code": {"about": "r²SCAN single points on the same structures and k-points, in VASP at 520 eV with its own PAW files and from the same starting moments, with the charge 0 on both sides.", "binding_eV": {"VASP": 0.68, "our DFT code": 0.67}}, "by_charge": {"+2": {"r²SCAN at the core": "changes the other dislocation's bonds, probably by passing carriers to it", "r²SCAN in the perfect crystal": "leaves holes in a band"}, "0": {"r²SCAN at the core": "4 Al at 1.96–2.00 Å, 0.0 μB", "r²SCAN in the perfect crystal": "4 Al at 2.01 Å, 0.0 μB", "binding_eV": {"r²SCAN": 0.67, "HSE06": 0.68}}, "−1": {"r²SCAN at the core": "4 Al at 1.96–2.00 Å, 1.0 μB", "r²SCAN in the perfect crystal": "not calculated"}, "−2": {"r²SCAN at the core": "3 Al at 1.83–1.84 Å, 0.0 μB", "r²SCAN in the perfect crystal": "leaves electrons in a band"}}, "charge_levels": {"about": "Transitions between the charges that count, in eV above the perfect crystal's valence edge, so with no shallow, hydrogen-like ones. HSE06 has only the charges that r²SCAN makes stable, or nearly so, in or near its gap, at the core or in the crystal. The core's are given only within the window in which the clean core stays neutral, as judged by the clean array's bands and by opening a bond to trap two carriers.", "r²SCAN": {"crystal's_gap": 1.92, "in_the_perfect_crystal": "none found", "window": [1.04, 1.38], "at_the_core": {"0/−2": 1.1}, "binding_eV_with_the_Fermi_level_at_the_window's_ends": [0.67, 1.23]}, "HSE06": {"crystal's_gap": 2.28, "in_the_perfect_crystal": "none found", "window": [1.08, 1.72], "at_the_core": {"0/−2": 1.44}, "binding_eV_with_the_Fermi_level_at_the_window's_ends": [0.68, 1.23]}}, "by_place": {"about": "r²SCAN's binding at each unlike place that it relaxed, with the charge 0 there and in the perfect crystal. It leaves out 1 where the defect didn't hold that charge or the other dislocation changed, which may be lower.", "columns": ["x from the core's middle (Å)", "y", "the clean site's volume (% over the crystal's)", "nearest atoms", "binding (eV)"], "rows": [[0.9, -3.8, -5.3, "4 Al at 1.96–2.00 Å", 0.67], [-3.5, -0.5, -4.5, "4 Al at 1.95–2.02 Å", 0.44], [3.0, -0.6, -4.7, "4 Al at 1.96–2.02 Å", 0.43], [9.4, 8.9, 0.0, "4 Al at 2.01–2.02 Å", -0.01, "between the dislocations"], [-2.0, 2.6, 6.1, "4 Al at 2.02–2.06 Å", -0.57], [-0.3, -0.8, 0.6, "1 P + 3 Al at 1.93–2.16 Å", -0.89]]}, "structures_in_r²SCAN": {"about": "Of the main states. Atoms are given in Å from the guest, with z along the line, and at the core y normal to {111}. The crystal's nearest neighbours are 2.37 Å apart. A Löwdin charge depends on its basis, and suits only a comparison of the two places.", "clean_core": {"period_ang": 7.75, "in_7.75_ang_of_line": {"rings_of_3_4_5_or_7_atoms": {"5": 3}, "atoms_without_their_four_usual_neighbours": {"P bonded to 3 Al and 1 P": 2}}, "shortest_and_longest_bonds_ang": {"Al–P": [2.32, 2.46], "P–P": [2.28, 2.28]}, "least_and_greatest_bond_angle_deg": [90, 125]}, "at_the_core": {"ang_from_the_core's_middle": 4.0, "side": "the extra half-plane's (compressed)", "clean_site's_Voronoi_volume_percent_over_the_crystal's": -5.3, "clean_site's_neighbours": {"Al": 4}, "electron's_potential_energy_at_the_clean_site_over_the_far_atoms'_eV": -0.01, "nearest_atoms": "4 Al at 1.96–2.00 Å", "ang_off_its_site": 0.06, "host_atoms_that_moved_over_0.3_bonds": 0, "Lowdin_charge_e": -0.96, "moment_added_to_the_cell_muB": 0.0, "atoms": ["N 0.00 0.00 0.00", "Al -1.00 0.69 -1.54", "Al 0.00 -1.97 0.02", "Al -0.95 0.68 1.61", "Al 1.85 0.75 -0.13", "P -1.07 3.04 1.17", "P -1.13 3.06 -1.10", "P 3.17 0.14 1.75", "P 1.06 -2.93 -1.90", "P 1.05 -2.93 1.91", "P -3.28 0.08 -1.66", "P -2.19 -2.95 0.13", "P -0.10 0.20 -3.76", "P 3.18 0.14 -2.05", "P 2.12 3.16 -0.31", "P -0.10 0.20 3.81", "P -3.24 0.10 2.09"]}, "in_the_perfect_crystal": {"nearest_atoms": "4 Al at 2.01 Å", "ang_off_its_site": 0.0, "host_atoms_that_moved_over_0.3_bonds": 0, "Lowdin_charge_e": -0.94, "moment_added_to_the_cell_muB": 0.0, "relaxation_volume_from_the_cell's_pressure_ang3": -27.2, "atoms": ["N 0.00 0.00 0.00", "Al 0.00 -2.01 0.00", "Al 1.89 0.67 0.00", "Al -0.95 0.67 1.64", "Al -0.95 0.67 -1.65", "P 1.08 -3.07 1.88", "P 3.25 0.00 -1.88", "P 1.08 -3.07 -1.88", "P 3.25 0.00 1.88", "P -1.09 3.06 1.88", "P 2.17 3.07 0.00", "P -1.09 3.06 -1.89", "P -3.25 0.00 1.88", "P -2.17 -3.07 0.00", "P -3.25 0.00 -1.89", "P -0.01 0.00 3.77", "P -0.01 0.00 -3.77"]}}, "notes_on_the_results": {"doubts": ["At the main charge, a state 0.13 eV lower in r²SCAN was set aside, as the other dislocation's bonds had changed in it.", "In r²SCAN the clean cell would itself take up charge at that Fermi level, so the neutral line isn't the true reference there."]}, "run_times": ["r²SCAN relaxation of the host alone in the dipole's cell, with a search for lower electronic states, in our DFT code (576 atoms): 26 s on one H100.", "a search of a defect's sites and shapes, with the learned potential PET-MAD, 2 runs (576 atoms): 194 to 257 s each on 16 vCPUs (AMD EPYC 9755).", "r²SCAN relaxation of the defect in the dipole's cell, with a search for lower electronic states, in our DFT code, 23 runs (576 atoms): 27 to 132 s each on one H100.", "relaxations with a learned potential, and not DFT, 7 runs (576 atoms): 4 to 8 s each on one shared H100.", "r²SCAN relaxation of the host after the guest has left, in the dipole's cell, with a search for lower electronic states, in our DFT code, 2 runs (576 atoms): 37 to 51 s each on one H100.", "HSE06 single point of the defect in the dipole's cell, with a search for lower electronic states, in our DFT code, 2 runs (576 atoms): 50 to 51 s each on one H100.", "HSE06 single point of the host alone in the dipole's cell, with a search for lower electronic states, in our DFT code (576 atoms): 45 s on one H100.", "r²SCAN relaxation of carriers that the clean core traps, in the dipole's cell, with a search for lower electronic states, in our DFT code, 2 runs (576 atoms): 28 to 35 s each on one H100.", "HSE06 single point of carriers that the clean core traps, in the dipole's cell, with a search for lower electronic states, in our DFT code (576 atoms): 48 s on one H100.", "dielectric-dependent r²SCAN hybrid single point of the defect in the dipole's cell, with a search for lower electronic states, in our DFT code (576 atoms): 68 s on one H100.", "dielectric-dependent r²SCAN hybrid single point of the host alone in the dipole's cell, with a search for lower electronic states, in our DFT code (576 atoms): 65 s on one H100.", "r²SCAN relaxation of the host alone in the perfect supercell, with a search for lower electronic states, in our DFT code (576 atoms): 24 s on one H100.", "r²SCAN relaxation of the defect in the perfect supercell, with a search for lower electronic states, in our DFT code, 3 runs (576 atoms): 30 to 37 s each on one H100.", "HSE06 single point of the defect in the perfect supercell, with a search for lower electronic states, in our DFT code (576 atoms): 49 s on one H100.", "HSE06 single point of the host alone in the perfect supercell, with a search for lower electronic states, in our DFT code (576 atoms): 44 s on one H100.", "dielectric-dependent r²SCAN hybrid single point of the defect in the perfect supercell, with a search for lower electronic states, in our DFT code (576 atoms): 68 s on one H100.", "dielectric-dependent r²SCAN hybrid single point of the host alone in the perfect supercell, with a search for lower electronic states, in our DFT code (576 atoms): 68 s on one H100."]}